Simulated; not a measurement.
{"formula": "PdIrO4", "space_group": "I4_1md", "property": "orbital make-up of the electronic states", "method": {"name": "r²SCAN, with Löwdin's projections of the states", "program": "our DFT code", "known_error": "In our tests on 61 crystals, our DFT code and VASP agreed within 0.05 eV on a centre and 1 point on a share nine times in ten, but another choice of orbitals often changes a share by 10 to 60% of itself, and typically moves a centre by 0.1 eV, or by 0.3 for an early metal's d and 0.7 for a metal's p."}, "notes": ["Our DFT code projects the states on free atoms' orbitals, made orthogonal by Löwdin's method, and our own script averages over energy, so counts and shares are approximate.", "A shell's centre is the mean energy of the middle 80% of its filled states, over all its element's atoms, and its marks are the means around their 10% and 90% points. Its count includes its share of the bonds, so a formally empty shell has one too.", "What a shell has below the lowest energy that is counted, as in the 2s bands of N, O and F, is left out, so its count can be short.", "Energies are from the Fermi level, and states are counted down to −12 eV. A shell may have gaps between its marks, so its centre is a mean and needn't be a level. Weight in a distant band can pull a mark far out, and the centre too.", "Densities of states are of both spins, and are converged to about 5%, except beside narrow peaks and in dips. Those at the Fermi level are averaged over about 0.1 eV, so beside a steep edge they take in its tail.", "The rest of the states lies in shells that aren't named, such as most elements' outer s, or in no orbital, as between the atoms. Most metals' empty p shells aren't projected on, so their neighbours' counts and shares take in part of that weight.", "These states are calculated without spin–orbit coupling, which would split Ir 5d.", "The remaining notes are on the crystal's structure and ground state.", "Without a U, r²SCAN can turn an insulating oxide or halide with moments into a metal.", "r²SCAN can give a metal moments that are too large, or that the real one lacks, and can choose the wrong order."], "caution": "The crystal's structure or ground state is in some doubt; see the notes after the results.", "structure": {"cell": {"a": 6.399, "c": 6.299}, "sites": [["Pd", "4a", 0, 0, 0], ["Ir", "4a", 0, 0, 0.4983], ["O", "8b", 0, 0.1898, 0.2525], ["O", "8b", 0, 0.1982, 0.7433]], "relaxed_in": "r²SCAN", "starting_structure": "a calculated one from the Alexandria database"}, "values": {"filled_shells": {"Pd 4d": {"electrons_per_atom": 8.0, "centre_eV": -4.31, "lower_mark_eV": -7.6, "upper_mark_eV": -1.5}, "Ir 5d": {"electrons_per_atom": 6.5, "centre_eV": -4.14, "lower_mark_eV": -8.1, "upper_mark_eV": -0.7}, "O 2p": {"electrons_per_atom": 4.8, "centre_eV": -4.85, "lower_mark_eV": -7.9, "upper_mark_eV": -1.4}}, "states_at_the_fermi_level_per_eV_per_atom": 0.5, "mean_states_per_eV_per_atom_in_ranges_from_the_fermi_level": {"−1.5 to 0 eV": 0.47, "−0.3 to 0 eV": 0.51, "0 to 0.3 eV": 0.41, "0 to 1.5 eV": 0.41}, "shares_at_the_fermi_level_percent": {"O 2p": 38, "Ir 5d": 27, "Pd 4d": 27, "the rest": 8}, "states_at_the_fermi_level_per_eV_per_atom_of_its_element": {"Pd 4d": 0.8, "Ir 5d": 0.82, "O 2p": 0.28}}, "ground_state": {"method": "r²SCAN", "program": "our DFT code", "energy_above_hull_meV_per_atom": 16, "magnetic_order": "antiferromagnetic"}, "notes_on_the_results": {"notes": ["Within 1.5 eV of the Fermi level the density of states, per eV and atom and averaged over about 0.1 eV, is highest (0.67) at +0.45 eV. It stays above half of that from −0.93 to +0.78 eV. Within 1.5 eV of the Fermi level it is lowest (0.19) at the upper end of that range.", "The remaining notes are on the crystal's structure and ground state.", "The crystal lies 16 meV per atom above another structure of this formula, one from our own calculations in space group P2/m."]}, "run_times": {"this_property": ["Our DFT code, r²SCAN single point with density of states (12 atoms, 8×8×8 k-mesh, 15×15×15 k-mesh for the density of states, spin-polarised): 2.4 min on 16 vCPUs (AMD EPYC)."]}}